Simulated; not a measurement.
{"series": "Zr adatoms on metals' bcc (211) faces", "what_changes": "the substrate's metal", "about": "These values are gathered from the members' own records, and the series may have further members that aren't given here. A pair of members is compared in the methods that have both. The methods disagree on it if two put it in opposite orders, each by more than any stated margin, and it's otherwise too close to tell if one is within that margin. Signs are counted likewise. A percentage is null where the mean size is within the margin. Agreement between methods doesn't show that they're right.", "quantities": [{"quantity": "barrier for hopping, in the easiest direction, in eV", "methods_and_checks": ["Plane-wave PAW in the DFT code. Sites and paths were searched on a learned potential that was corrected to each member's first method, and were converged in every semilocal one, while any hybrid's values are single points. A barrier for hopping is the highest saddle on the lowest route that was found from the adatom's lowest site to a copy of it, less that site's energy. On flat faces, mostly of metals, r²SCAN+rVV10's barriers have a median error of 26% against 87 measurements, which misses our mark of 20%."], "members": [{"member": "Mo(211)", "note": "Its own record lists a doubt.", "r²SCAN+rVV10": 0.407, "PBEsol": 0.413, "RPBE": 0.396}, {"member": "W(211)", "note": "Its own record lists a doubt.", "PBEsol": 0.544, "r²SCAN+rVV10": 0.564, "RPBE": 0.53}], "agreement": {"margin": 0.02, "all methods": {"on_each_member's_sign": {"agree": 2, "disagree": 0}, "on_each_pair's_order": {"agree": 1, "disagree": 0}}, "PBEsol against r²SCAN+rVV10": {"on_each_member's_sign": {"agree": 2, "disagree": 0}, "on_each_pair's_order": {"agree": 1, "disagree": 0}, "mean_difference": -0.007, "mean_absolute_difference_as_percent_of_the_mean_size": 2.7, "mean_absolute_difference_in_changes_between_members_as_percent_of_their_mean_size": 16.6}, "RPBE against r²SCAN+rVV10": {"on_each_member's_sign": {"agree": 2, "disagree": 0}, "on_each_pair's_order": {"agree": 1, "disagree": 0}, "mean_difference": -0.0225, "mean_absolute_difference_as_percent_of_the_mean_size": 4.6, "mean_absolute_difference_in_changes_between_members_as_percent_of_their_mean_size": 14.6}}}, {"quantity": "barrier for hopping, in any other direction, in eV", "methods_and_checks": ["Plane-wave PAW in the DFT code. Sites and paths were searched on a learned potential that was corrected to each member's first method, and were converged in every semilocal one, while any hybrid's values are single points. A barrier for hopping is the highest saddle on the lowest route that was found from the adatom's lowest site to a copy of it, less that site's energy. On flat faces, mostly of metals, r²SCAN+rVV10's barriers have a median error of 26% against 87 measurements, which misses our mark of 20%."], "members": [{"member": "Mo(211)", "note": "Its own record lists a doubt.", "r²SCAN+rVV10": 2.481, "PBEsol": 2.482, "RPBE": 2.297}, {"member": "W(211)", "note": "Its own record lists a doubt.", "PBEsol": 2.86, "r²SCAN+rVV10": 2.795, "RPBE": 2.621}], "agreement": {"margin": 0.02, "all methods": {"on_each_member's_sign": {"agree": 2, "disagree": 0}, "on_each_pair's_order": {"agree": 1, "disagree": 0}}, "PBEsol against r²SCAN+rVV10": {"on_each_member's_sign": {"agree": 2, "disagree": 0}, "on_each_pair's_order": {"agree": 1, "disagree": 0}, "mean_difference": 0.033, "mean_absolute_difference_as_percent_of_the_mean_size": 1.3, "mean_absolute_difference_in_changes_between_members_as_percent_of_their_mean_size": 20.4}, "RPBE against r²SCAN+rVV10": {"on_each_member's_sign": {"agree": 2, "disagree": 0}, "on_each_pair's_order": {"agree": 1, "disagree": 0}, "mean_difference": -0.179, "mean_absolute_difference_as_percent_of_the_mean_size": 6.8, "mean_absolute_difference_in_changes_between_members_as_percent_of_their_mean_size": 3.2}}}, {"quantity": "barrier for exchange with a surface atom, in eV", "methods_and_checks": ["Plane-wave PAW in the DFT code. Sites and paths were searched on a learned potential that was corrected to each member's first method, and were converged in every semilocal one, while any hybrid's values are single points. In an exchange the adatom takes a surface atom's place, and that atom becomes the adatom. On flat faces, mostly of metals, r²SCAN+rVV10's barriers have a median error of 26% against 87 measurements, which misses our mark of 20%."], "members": [{"member": "Mo(211)", "note": "Its own record lists a doubt.", "r²SCAN+rVV10": 1.571, "PBEsol": 1.48, "RPBE": 1.37}, {"member": "W(211)", "note": "Its own record lists a doubt.", "PBEsol": 2.212, "r²SCAN+rVV10": 2.361, "RPBE": 2.137}], "agreement": {"margin": 0.02, "all methods": {"on_each_member's_sign": {"agree": 2, "disagree": 0}, "on_each_pair's_order": {"agree": 1, "disagree": 0}}, "PBEsol against r²SCAN+rVV10": {"on_each_member's_sign": {"agree": 2, "disagree": 0}, "on_each_pair's_order": {"agree": 1, "disagree": 0}, "mean_difference": -0.12, "mean_absolute_difference_as_percent_of_the_mean_size": 6.1, "mean_absolute_difference_in_changes_between_members_as_percent_of_their_mean_size": 7.3}, "RPBE against r²SCAN+rVV10": {"on_each_member's_sign": {"agree": 2, "disagree": 0}, "on_each_pair's_order": {"agree": 1, "disagree": 0}, "mean_difference": -0.213, "mean_absolute_difference_as_percent_of_the_mean_size": 10.8, "mean_absolute_difference_in_changes_between_members_as_percent_of_their_mean_size": 2.9}}}, {"quantity": "adsorption energy, in eV", "methods_and_checks": ["Plane-wave PAW in the DFT code. Sites and paths were searched on a learned potential that was corrected to each member's first method, and were converged in every semilocal one, while any hybrid's values are single points. An adsorption energy is from the clean slab and the free atom, and is negative where the atom binds. Against 26 measured adsorption energies of metal atoms, nearly all on metals, r²SCAN+rVV10's median error is 26% (0.53 eV; always guessing the measured median gives 15%), and it binds too strongly in 21. That misses our mark of 10%."], "members": [{"member": "Mo(211)", "note": "Its own record lists a doubt.", "r²SCAN+rVV10": -6.46, "PBEsol": -7.292, "RPBE": -6.057}, {"member": "W(211)", "note": "Its own record lists a doubt.", "PBEsol": -7.711, "r²SCAN+rVV10": -6.96, "RPBE": -6.515}], "agreement": {"margin": 0.02, "all methods": {"on_each_member's_sign": {"agree": 2, "disagree": 0}, "on_each_pair's_order": {"agree": 1, "disagree": 0}}, "PBEsol against r²SCAN+rVV10": {"on_each_member's_sign": {"agree": 2, "disagree": 0}, "on_each_pair's_order": {"agree": 1, "disagree": 0}, "mean_difference": -0.792, "mean_absolute_difference_as_percent_of_the_mean_size": 11.8, "mean_absolute_difference_in_changes_between_members_as_percent_of_their_mean_size": 16.2}, "RPBE against r²SCAN+rVV10": {"on_each_member's_sign": {"agree": 2, "disagree": 0}, "on_each_pair's_order": {"agree": 1, "disagree": 0}, "mean_difference": 0.424, "mean_absolute_difference_as_percent_of_the_mean_size": 6.3, "mean_absolute_difference_in_changes_between_members_as_percent_of_their_mean_size": 8.4}}}]}